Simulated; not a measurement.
{"formula": "Ta2RhPd", "space_group": "I4/mmm", "property": "plasma frequency and Fermi velocity", "method": {"name": "r²SCAN", "program": "The DFT code and BoltzTraP2 26.3.1", "known_error": "In our tests on 28 metals, its plasma frequencies missed the measured ones by 13% in the median and were mostly too high, most of all in the magnets Fe and FeSn, at 1.7 and 2.6 times the measured."}, "notes": ["BoltzTraP2 interpolated the bands from 301 irreducible k-points. The sums over the Fermi surface are at 300 K, without spin–orbit coupling. The plasma frequency is Drude's, unscreened. All electrons are taken to have one mean free path λ, which isn't calculated. Correlations that make electrons heavier are left out."], "structure": {"cell": {"a": 3.992, "c": 7.93}, "sites": [["Ta", "4d", 0, 0.5, 0.25], ["Rh", "2a", 0, 0, 0], ["Pd", "2b", 0, 0, 0.5]], "relaxed_in": "r²SCAN", "starting_structure": "a calculated one from the Alexandria database"}, "values": {"plasma_frequency_eV": 6.59, "rms_fermi_velocity_1e5_m_per_s": 6.0, "resistivity_times_mean_free_path_1e-16_ohm_m2": 7.31, "lowest_plasma_frequency_eV": 6.45, "highest_plasma_frequency_eV": 6.87, "resistivity_times_mean_free_path_along_best_axis_1e-16_ohm_m2": 6.85, "resistivity_times_mean_free_path_along_worst_axis_1e-16_ohm_m2": 7.56}, "ground_state": {"method": "r²SCAN", "program": "dft", "energy_above_hull_meV_per_atom": 70, "magnetic_order": "none"}, "notes_on_the_results": {"notes": ["The plasma frequency is 6.45 eV in the ab plane and 6.87 along c, with a root mean square of 6.59. On their own k-mesh, these sums have 0.73 states per eV and atom at the Fermi level.", "The resistivity times λ is 7.56 × 10⁻¹⁶ Ω m² in the ab plane and 6.85 along c, with a harmonic mean of 7.31."]}, "run_times": {"this_property": ["r²SCAN single point with band energies, 3 runs (4 atoms, 800 k-points): from 8 s (bands at 105 k-points) to 15 s (bands at 320 k-points) on 4 vCPUs (AMD EPYC), summing to 34 s.", "BoltzTraP2, band interpolation and Boltzmann transport, 2 runs (4 atoms, 5 bands): 19 s (105 irreducible k-points) and 19 s (301 irreducible k-points) on 4 vCPUs (Intel Xeon).", "Together these used 4.8 vCPU-minutes."]}}